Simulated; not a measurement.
{"formula": "TiNi12Si3", "space_group": "P4/mmm", "property": "relaxed structure and formation energy", "method": {"name": "r²SCAN", "program": "dft", "known_error": "On alloys and other crystals with few anions or none in our tests, it missed measured formation enthalpies by 0.05 eV per atom and volumes by 1.5% on average. Its competing phases and elements may have used any of our builds. Put on one zero, their energies agreed within 0.13 meV per atom in nine of ten, but about one magnetic run in fifty ended in another state."}, "notes": ["A learned potential took the relaxation's first steps, and DFT finished it. No distortion of lower symmetry was looked for, except any that an order of spins or orbitals brings, so the crystal may be unstable against one.", "The hull is built from a list of measured and predicted phases of these elements, in the same method. Most of those were relaxed by a learned potential and then loosely by DFT, which in a few left the potential's cell as it was.", "In our tests the cohesive energies of 22 transition metals missed by 0.4 eV per atom on average, and a compound carries its elements' errors in proportion.", "The states at the Fermi level are averaged over about 0.1 eV.", "A label such as Ni1 counts that element's sites, in the structure's order.", "The formation energy is relative to ω-Ti (lower in r²SCAN than its usual form), ferromagnetic fcc Ni and diamond Si.", "Our list of phases has no other structure of this formula, so none was compared."], "values": {"formation_energy_eV_per_atom": -0.439, "energy_above_hull_meV_per_atom": 5, "cohesive_energy_eV_per_atom": 5.1, "band_gap_eV": 0.0, "states_at_fermi_level_per_eV_per_atom": 0.46, "unenhanced_sommerfeld_coefficient_mJ_per_K2_per_mol_of_atoms": 1.08, "density_g_per_cm3": 8.16, "volume_Å3_per_atom": 10.64, "magnetic_order": "none", "dimensions_of_bonding": 3, "is_polar": false, "nearest_neighbours_Å": {"Ni–Ni": 2.44, "Ni–Si": 2.44, "Ti–Ni": 2.47}, "neighbours": {"Ti": "12 Ni (4 at 2.47 and 8 at 2.52 Å) [cuboctahedron]", "Ni1": "4 Ti at 2.47 Å and 8 Ni at 2.52 Å [cuboctahedron]", "Ni2, Ni3 and Ni5": "8 Ni at 2.44 to 2.47 Å and 4 Si at 2.45 to 2.47 Å [cuboctahedron]", "Ni4": "2 Si at 2.44 Å, 8 Ni (2 at 2.45, 4 at 2.47 and 2 at 2.52 Å) and 2 Ti at 2.52 Å [cuboctahedron]", "Si1 and Si2": "12 Ni at 2.44 to 2.47 Å [cuboctahedron]"}, "shortest_distances_of_other_pairs_Å": {"Si–Si": 3.43, "Ti–Ti": 3.5, "Ti–Si": 3.52}, "lowest_mixture_of_other_formulas": [{"formula": "Ni3Si", "space_group": "Pm-3m", "share_of_atoms": 0.75, "formation_energy_eV_per_atom": -0.437, "structure_is_from": "the Materials Project"}, {"formula": "TiNi3", "space_group": "P6_3/mmc", "share_of_atoms": 0.25, "formation_energy_eV_per_atom": -0.465, "structure_is_from": "the Materials Project"}], "energy_above_that_mixture_meV_per_atom": 5}, "structure": {"cell": {"a": 3.499, "c": 13.908}, "sites": [["Ti", "1a", 0, 0, 0], ["Ni", "1c", 0.5, 0.5, 0], ["Ni", "1d", 0.5, 0.5, 0.5], ["Ni", "2h", 0.5, 0.5, 0.2541], ["Ni", "4i", 0, 0.5, 0.1309], ["Ni", "4i", 0, 0.5, 0.3766], ["Si", "1b", 0, 0, 0.5], ["Si", "2g", 0, 0, 0.2534]], "relaxed_in": "r²SCAN", "before_relaxation": {"source": "a guess, made by putting other elements into another crystal's structure, and relaxing or resizing it with learned potentials", "space_group": "P4/mmm", "cell": {"a": 3.496, "c": 13.914}, "sites": [["Ti", "1a", 0, 0, 0], ["Ni", "1c", 0.5, 0.5, 0], ["Ni", "1d", 0.5, 0.5, 0.5], ["Ni", "2h", 0.5, 0.5, 0.2544], ["Ni", "4i", 0, 0.5, 0.1313], ["Ni", "4i", 0, 0.5, 0.3768], ["Si", "1b", 0, 0, 0.5], ["Si", "2g", 0, 0, 0.2538]]}}, "notes_on_the_results": {"notes": ["The relaxed crystal is itself among the listed phases, one built by analogy with a form of TiNi₁₂Ge₃.", "No lower state came from starting with parallel or opposed spins."]}, "run_times": {"relaxation_and_ground_state": ["The learned potential PET-OMat, first guess at the structure, which DFT may not use (16 atoms): 8 s on 4 vCPUs (Intel Xeon).", "r²SCAN single point, 10 runs (16 atoms): from 14 s (196 k-points, light settings) to 64 s (196 k-points, spin-polarised, light settings) on 4 vCPUs (Intel Xeon), summing to 4.8 min.", "r²SCAN single point, 3 runs: from 12 s (16 atoms, 1,350 k-points) to 21 s (32 atoms, 100 k-points, spin-polarised, light settings) on 16 vCPUs (AMD EPYC), summing to 48 s.", "r²SCAN relaxation (16 atoms, 256 k-points, 5 steps): 11 s on 16 vCPUs (AMD EPYC).", "r²SCAN single point with band energies (16 atoms, 256 k-points, bands at 141 k-points): 15 s on 16 vCPUs (Intel Xeon).", "Together these used 40 vCPU-minutes."]}}